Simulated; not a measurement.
{"material": "amorphous As₃₄In₉Se₅₇", "family": "infrared chalcogenide glasses", "design": {"base": "Se", "second": "As", "second_percent": 34, "third": "In", "third_percent": 9, "fourth": null, "fourth_percent": 0}, "nominal_atomic_percent": {"As": 34.0, "In": 9.0, "Se": 57.0}, "method": "One cell of this glass, which learned potentials quenched from the melt and DFT then relaxed. One cell's values scatter about the glass's. The melts were cooled under a load, which was chosen to bring six trial glasses near their measured densities. So fast a quench leaves more disorder than a real glass has, and the composition may really crystallise or unmix. VASP then calculated the cells in r²SCAN+rVV10 at one k-point, without spin. A cell counts as relaxed if no force is over 0.15 eV/Å. A learned potential proposes how the ions follow a strain or a field, and directions in which it slides are pinned. That can leave one cell's modulus a fifth too high. The moduli are Voigt's averages, an upper bound. Neighbours are counted within 0.4 Å of the sum of their covalent radii but not across four-membered rings, and their means are over the atoms. The mean bond length averages each kind of bond's median. The formation energy is from the elements' crystals and molecules, whose runs had their own cutoff and k-meshes, with no correction. The electrons' responses are plain r²SCAN's. The spectrum is of independent electrons on a finer mesh, with the empty bands raised by HSE06's shift. Tauc's line is fitted where α is 100,000 to 400,000 per cm. The index is at 1550 nm, from that spectrum alone. The index leaves out the defects' absorption, below the Tauc gap or under 0.25 eV in r²SCAN. A nearly gapless cell's index can be a fifth from the others'.", "check_against_measurements": {"summary": "Against measurements on chalcogenide films and glasses, this method's mean error, and its root-mean-square error in a change, were: density 3% low and 4% (32 cases, and 1 with no value); Young's modulus 14% low and 20% (32 cases); index 7% high and 11% (18 cases); dielectric constant κ 4% high and 24% (8 cases, and 2 with no value); Tauc gap 22% low and 29% (27 cases). Over amorphous materials of all sorts, they were 1% high and 2% for 50 bond lengths, and 1% high and 13% for 53 coordination numbers. Between like materials the Tauc gap did no better than predicting no change. There were too few cases to judge dielectric constant κ. No formation energy or thermal conductivity was compared.", "properties": {"density": {"bar": "met", "least_change_taken_as_resolved": "10%"}, "Young's modulus": {"bar": "missed, with an error in a change of 20%, against a bar of 13% and 44% for predicting no change", "least_change_taken_as_resolved": "22%"}, "refractive index": {"bar": "missed, with an error in a change of 11%, against a bar of 3.5% and 22% for predicting no change", "least_change_taken_as_resolved": "13%"}, "mean bond length": {"bar": "missed, with an error in a change of 2.7% among films, against a bar of 2% and 22% for predicting no change", "least_change_taken_as_resolved": "4%"}, "mean coordination number": {"bar": "missed, with an error in a change of 13% (15% among films), against a bar of 10% and 69% for predicting no change", "least_change_taken_as_resolved": "17%"}}, "failed": {"Tauc gap, between like materials": "an error in a change of 29%, against a bar of 9% and 24% for predicting no change"}}, "atoms_in_the_cell": {"As": 33, "In": 9, "Se": 56}, "density_g_per_cm3": 4.661, "youngs_modulus_gpa": 18.451, "mean_coordination": 2.714, "mean_bond_length_angstrom": 2.507, "formation_energy_ev_per_atom": -0.148, "static_dielectric_constant": 12.617, "refractive_index": 2.898, "tauc_gap_ev": 1.447, "bulk_modulus_gpa": 14.835, "shear_modulus_gpa": 7.136, "electronic_dielectric_constant": 7.941, "hse06_gap_between_levels_at_gamma_ev": 1.633, "failures": [], "structure_from_the_learned_potential": {"cubic_cell_side_angstrom": 14.047, "positions_angstrom": {"As": [[1.879, 12.592, 13.915], [0.522, 7.309, 10.399], [11.378, 6.266, 8.514], [13.475, 6.224, 5.718], [6.392, 5.821, 6.08], [10.911, 2.373, 0.833], [11.44, 3.818, 9.027], [2.995, 12.619, 11.68], [9.375, 13.641, 11.831], [2.341, 4.185, 0.376], [6.359, 7.518, 13.06], [12.653, 10.29, 1.784], [4.027, 9.234, 8.939], [8.544, 8.453, 2.799], [8.942, 10.833, 0.63], [3.111, 8.077, 0.193], [9.591, 5.517, 1.86], [7.71, 11.209, 4.702], [3.758, 9.022, 3.305], [8.976, 8.063, 9.847], [6.153, 13.855, 12.839], [0.728, 11.288, 2.689], [3.485, 13.024, 3.059], [5.795, 13.418, 2.259], [8.338, 2.985, 7.581], [1.638, 0.812, 7.149], [4.082, 6.7, 12.42], [2.076, 0.835, 1.018], [0.973, 4.412, 8.183], [12.923, 12.692, 12.632], [6.046, 9.875, 12.258], [12.347, 10.465, 6.524], [0.709, 7.351, 0.43]], "In": [[7.344, 0.061, 6.286], [9.249, 14.015, 3.108], [2.045, 10.674, 6.065], [0.499, 11.061, 9.566], [4.477, 3.28, 6.95], [12.207, 5.193, 3.159], [10.781, 11.842, 9.213], [1.077, 2.483, 4.034], [9.724, 5.562, 12.376]], "Se": [[7.428, 6.426, 11.197], [5.208, 8.782, 6.825], [10.282, 3.43, 11.049], [2.55, 2.633, 8.731], [7.473, 6.304, 2.655], [11.16, 7.345, 10.726], [12.324, 7.66, 4.105], [8.783, 3.763, 0.459], [13.629, 3.852, 10.057], [7.804, 1.438, 12.075], [10.229, 7.186, 0.276], [3.166, 1.305, 5.347], [0.827, 5.166, 3.991], [8.408, 10.381, 12.302], [5.342, 1.099, 0.665], [0.096, 9.21, 7.573], [6.94, 9.88, 1.666], [0.23, 12.148, 4.873], [9.662, 1.263, 6.546], [12.827, 12.533, 7.713], [6.185, 9.938, 9.833], [13.791, 1.945, 6.347], [5.775, 5.214, 8.295], [12.122, 10.846, 11.237], [3.227, 3.188, 2.337], [9.037, 13.624, 9.492], [7.387, 11.689, 7.011], [2.347, 6.116, 9.288], [11.803, 12.28, 0.751], [1.709, 9.22, 11.195], [1.337, 8.986, 3.23], [4.393, 0.5, 11.318], [6.246, 1.611, 8.034], [8.998, 6.327, 8.188], [10.024, 11.872, 4.31], [3.151, 11.416, 8.374], [4.499, 4.88, 4.926], [7.968, 4.011, 5.49], [3.78, 11.614, 0.994], [4.479, 4.512, 13.298], [13.804, 9.495, 13.86], [12.545, 4.085, 0.837], [10.342, 9.726, 7.83], [4.271, 11.676, 4.809], [8.033, 8.871, 5.089], [0.062, 0.768, 2.318], [6.852, 0.948, 3.853], [11.737, 4.557, 5.716], [0.231, 6.083, 12.483], [10.737, 2.06, 3.17], [11.659, 0.571, 11.953], [1.082, 13.476, 10.545], [8.509, 13.191, 0.701], [1.514, 2.234, 13.208], [3.262, 8.203, 5.632], [3.95, 6.894, 2.107]]}}, "structure_relaxed_by_dft": {"cubic_cell_side_angstrom": 14.135, "positions_angstrom": {"As": [[1.825, 13.026, 0.089], [0.622, 7.538, 10.806], [11.353, 6.012, 8.339], [13.428, 6.117, 5.428], [6.197, 5.789, 5.508], [10.703, 2.275, 0.515], [11.516, 3.624, 9.09], [2.998, 12.888, 12.0], [9.447, 13.534, 11.88], [2.873, 4.5, 1.008], [6.469, 7.594, 12.988], [12.598, 10.191, 1.845], [4.281, 9.504, 9.126], [8.479, 8.407, 2.632], [8.994, 10.823, 0.653], [3.327, 8.346, 0.324], [9.489, 5.461, 1.574], [7.864, 11.222, 4.637], [3.833, 9.247, 3.505], [9.263, 8.301, 9.379], [6.139, 13.919, 12.869], [0.577, 11.195, 2.783], [3.524, 13.165, 3.254], [5.818, 13.358, 2.311], [8.086, 3.191, 7.469], [1.483, 0.953, 7.628], [4.128, 6.83, 12.669], [2.206, 0.987, 1.401], [0.917, 4.7, 8.406], [13.032, 12.553, 12.714], [6.226, 10.02, 12.381], [12.863, 10.823, 6.401], [0.982, 7.533, 0.672]], "In": [[7.48, 0.058, 6.306], [9.359, 13.945, 2.99], [2.248, 10.679, 6.195], [0.657, 11.117, 9.719], [4.279, 3.12, 6.933], [12.023, 4.972, 2.867], [10.933, 11.604, 9.275], [0.638, 2.377, 4.444], [9.476, 5.668, 12.036]], "Se": [[7.17, 6.416, 11.036], [5.559, 9.084, 7.083], [10.211, 3.368, 11.024], [2.471, 2.829, 8.976], [7.377, 6.28, 2.39], [11.214, 7.207, 10.493], [12.328, 7.489, 3.781], [8.619, 3.7, 0.242], [13.557, 4.331, 10.244], [7.845, 1.282, 12.022], [10.1, 7.133, 14.13], [2.845, 1.24, 5.596], [0.621, 4.908, 3.69], [8.633, 10.324, 12.41], [5.464, 1.007, 0.732], [0.256, 9.32, 7.551], [6.906, 9.893, 1.554], [0.277, 12.254, 5.021], [9.623, 1.541, 6.667], [13.012, 12.637, 7.967], [6.33, 10.447, 9.984], [13.67, 2.086, 6.804], [5.362, 5.408, 7.696], [12.344, 10.629, 11.278], [4.067, 3.255, 2.834], [9.099, 13.353, 9.547], [7.769, 11.757, 6.964], [2.327, 6.354, 9.502], [11.815, 12.194, 0.734], [1.949, 9.416, 11.454], [1.355, 9.05, 3.635], [4.362, 0.667, 11.495], [6.19, 1.62, 8.006], [9.006, 6.386, 7.921], [10.207, 11.801, 4.169], [3.186, 11.615, 8.525], [4.011, 4.725, 4.69], [7.734, 3.966, 5.22], [3.596, 11.765, 1.211], [4.823, 4.799, 13.774], [0.002, 9.662, 0.03], [12.401, 3.918, 0.492], [10.441, 9.585, 7.713], [4.391, 11.826, 5.006], [7.982, 8.846, 4.952], [0.052, 0.776, 2.484], [6.995, 0.819, 3.839], [11.7, 4.452, 5.502], [0.59, 6.198, 12.845], [10.744, 1.974, 2.885], [11.787, 0.31, 11.929], [1.076, 13.575, 10.785], [8.458, 13.161, 0.651], [1.884, 2.67, 13.879], [3.707, 8.258, 5.83], [4.168, 7.17, 2.275]]}}, "run_times": ["melt and quench on a learned NEP in LAMMPS, and an anneal on PET-MAD-S 1.6, 6 runs (98 to 102 atoms): 1,090 to 1,362 s each on 4 vCPUs (AMD EPYC).", "r²SCAN+rVV10 relaxation in VASP, 6 runs (98 to 102 atoms): 430 to 2,048 s each on 16 vCPUs (AMD EPYC, Intel Xeon).", "r²SCAN response to a field in VASP, 3 runs (98 to 102 atoms): 1,438 to 2,798 s each on 16 vCPUs (AMD EPYC, Intel Xeon).", "r²SCAN+rVV10 force constants in VASP, 3 runs (98 to 102 atoms): 467 to 690 s each on 16 vCPUs (AMD EPYC, Intel Xeon).", "r²SCAN+rVV10 elastic constants in VASP, 6 runs (98 to 102 atoms): 616 to 1,414 s each on 16 vCPUs (AMD EPYC, Intel Xeon).", "HSE06 levels in VASP, 4 runs (98 to 102 atoms): 155 to 386 s each on 16 vCPUs (AMD EPYC, Intel Xeon).", "r²SCAN optical spectrum in VASP, 4 runs (98 to 102 atoms): 384 to 873 s each on 16 vCPUs (AMD EPYC, Intel Xeon).", "r²SCAN response to a field in VASP, with no result: 88 s on 16 vCPUs (AMD EPYC)."]}